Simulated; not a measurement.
{"formula": "Na4V2O7", "space_group": "C2/m", "property": "effective masses", "method": {"name": "r²SCAN without spin–orbit coupling or phonons, as the bare bands' conductivity masses, averaged over each edge's carriers at 300 K", "program": "The DFT code and BoltzTraP2 26.3.1"}, "notes": ["A carrier's mass is the harmonic mean over directions.", "The distance to the next band is the least at one k-point, among the states within 0.1 eV of the edge.", "Coordinates of k are in the reciprocal axes of the conventional cell.", "The remaining notes are on the crystal's structure and ground state.", "In a chromate or an alkali metal's vanadate, the gap in r²SCAN can be too wide, as four were by 15 to 23% in our tests."], "caution": "Some of these results are doubtful; see the notes after them.", "values": {"electron_mass_mₑ": 5.7, "electron_masses_by_direction_mₑ": {"along b": 3.1, "at 9° from the normal to the bc plane": 6.5, "at 9° from c": 22}, "electron_density_of_states_mass_mₑ": 6.6, "effective_density_of_conduction_states_at_300_K_per_cm3": 4.3e+20, "conduction_bottom_at": "zone-boundary point k = (1, 0, 0)", "distance_to_the_next_conduction_band_eV": 0.07, "hole_mass_mₑ": 4.2, "hole_masses_by_direction_mₑ": {"along b": 2.9, "at 17° from [101]": 4.8, "at 5° from [10−1]": 6.3}, "hole_density_of_states_mass_mₑ": 5.4, "effective_density_of_valence_states_at_300_K_per_cm3": 3.2e+20, "valence_top_at": "Γ", "distance_to_the_next_valence_band_eV": 0.04}, "structure": {"cell": {"a": 9.749, "b": 5.753, "c": 6.543, "beta": 97.72}, "sites": [["Na", "2a", 0, 0, 0], ["Na", "2c", 0, 0, 0.5], ["Na", "4i", 0.3081, 0, 0.3139], ["V", "4i", 0.3567, 0, 0.7949], ["O", "2b", 0, 0.5, 0], ["O", "4i", 0.2003, 0, 0.8758], ["O", "8j", 0.1236, 0.2621, 0.3469]], "relaxed_in": "r²SCAN", "starting_structure": "a guess, made by putting other elements into another crystal's structure, and relaxing or resizing it with learned potentials"}, "ground_state": {"method": "r²SCAN", "program": "dft", "energy_above_hull_meV_per_atom": 35, "magnetic_order": "none"}, "notes_on_the_results": {"notes": ["The remaining notes are on the crystal's structure and ground state.", "The crystal lies 35 meV per atom above another structure of this formula, one from the Materials Project in space group C2/c."], "on_the_method": {"known_error": "We have no test on bands as narrow as its electrons' and holes', whose masses depend strongly on the functional, and whose real carriers often hop as small polarons."}}, "run_times": {"this_property": ["r²SCAN single point with band energies, 5 runs (13 atoms, 48 k-points): from 7 s (bands at 110 k-points) to 24 s (bands at 320 k-points) on 16 vCPUs (Intel Xeon), summing to 69 s.", "r²SCAN single point with band energies (13 atoms, 48 k-points, bands at 1 k-point): 8 s on 4 vCPUs (Intel Xeon).", "BoltzTraP2, band interpolation and Boltzmann transport (13 atoms, 6 bands, 453 irreducible k-points): 11 s on 4 vCPUs (AMD EPYC).", "Together these used 20 vCPU-minutes."]}}